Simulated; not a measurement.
{"formula": "BaSnSi3O9", "space_group": "P-6c2", "property": "Bader charges", "method": {"name": "r²SCAN, with Bader's analysis of the density", "program": "our DFT code", "known_error": "In our tests on over 100 crystals, our DFT code's and VASP's mean charges of an element differed by 0.01 e in the median, and by about 0.3 e at most, in perchlorates, where our DFT code's match a calculation with all the electrons."}, "notes": ["Sites are numbered by element in the order of the structure's list, and are given only where an element's atoms differ by 0.05 e or more.", "A Bader charge is not an oxidation state: in a salt it's usually smaller, and in an alloy it also counts how the atoms share the space.", "Our own script averages the atoms' charges, and gives any maximum of the density on a bond between two like atoms of a non-metal or metalloid to those atoms.", "The values leave out spin–orbit coupling.", "The remaining notes are on the crystal's structure and ground state.", "The gap in r²SCAN is typically 20 to 30% too narrow, by our tests."], "values": {"mean_charges_e": {"Ba": 1.72, "Sn": 2.71, "Si": 3.33, "O": -1.6}, "charges_of_unlike_sites_e": {"O1": -1.69, "O2": -1.56}, "mean_basin_volumes_Å3": {"Ba": 26.4, "Sn": 9.4, "Si": 2.8, "O": 16.4}}, "structure": {"cell": {"a": 6.753, "c": 9.888}, "sites": [["Ba", "2a", 0, 0, 0], ["Sn", "2c", "1/3", "2/3", 0], ["Si", "6k", 0.4479, 0.0503, 0.25], ["O", "6k", 0.4174, 0.2774, 0.25], ["O", "12l", 0.0873, 0.41, 0.1144]], "relaxed_in": "r²SCAN", "starting_structure": "a measured one from the Crystallography Open Database"}, "ground_state": {"method": "r²SCAN", "program": "our DFT code", "energy_above_hull_meV_per_atom": 0, "magnetic_order": "none"}, "run_times": {"this_property": ["Our DFT code, r²SCAN single point with Bader charges (28 atoms, 144 k-points): 50 s on 4 vCPUs (AMD EPYC)."]}}